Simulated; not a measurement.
{"formula": "Sr(OH)2", "space_group": "Pnma", "property": "point defect", "of": {"defect": "Tm on Sr's site"}, "method": {"name": "HSE06 supercell at one k-point, with the atoms held where r²SCAN left them after a search in PBEsol, and corrected for its size, with the 4f electrons of Tm held in the core, as many as Tm³⁺ has", "program": "VASP 6.6.1, with our DFT code for the band gap and the permittivities, and pydefect 0.10.1 for the correction", "known_error": "This sort of defect wasn't checked systematically, but donors' levels deeper than 0.1 eV were 0.3 eV from measured ones on average, and anion vacancies' 0.5 eV; any level at which the 4f shell of Tm gains or loses an electron is missing, and so is any charge that needs one."}, "notes": ["Charges from +1 to −1 were calculated, in a supercell of 80 atoms whose images lie 9.9 Å apart. There, at one mean-value k-point, away from Γ, VASP relaxed eleven defect structures with PBEsol, and then, with r²SCAN, the best at each charge that the defect held. A relaxation stops, often at its first step in the second functional, once it is predicted to gain under 4 meV more in the first or 8 meV in the second, and that gain is counted. One that runs out of steps may have up to 50 meV left. The size correction (after Kumagai and Oba) uses a static permittivity of 8.8 to 9.6 by axis.", "The 4f electrons of Tm are held in the core, so any band edge, level or trapping that they would bring is left out.", "This Tm has its usual valence at a charge of +1, so at −1 the last electrons may be trapped on the host's atoms beside it. Only the nearest neighbours are listed, so longer bonds may be left out.", "The remaining notes are on the crystal's structure and ground state.", "The gap in r²SCAN is typically 20 to 30% too narrow, by our tests."], "caution": "Some of these results are doubtful; see the notes after them.", "values": {"host_band_gap_eV": 5.92, "stable_charges": [1, -1], "further_charges_may_be_stable": true, "transition_levels": [{"charges": "+1/-1", "above_valence_band_eV": 5.81, "below_conduction_band_eV": 0.11}]}, "structure": {"cell": {"a": 9.833, "b": 3.915, "c": 6.041}, "sites": [["Sr", "4c", 0.1602, 0.25, 0.102], ["O", "4c", 0.3737, 0.25, 0.8706], ["O", "4c", 0.3939, 0.25, 0.3473], ["H", "4c", 0.4093, 0.25, 0.1885], ["H", "4c", 0.4717, 0.25, 0.8718]], "relaxed_in": "r²SCAN", "starting_structure": "a calculated one from the Materials Project"}, "ground_state": {"method": "r²SCAN", "program": "our DFT code", "energy_above_hull_meV_per_atom": 0, "magnetic_order": "none"}, "notes_on_the_results": {"notes": ["VASP then ran HSE06 on three of the defect's structures and on the perfect cell, with the atoms held. Those are the states that were stable in r²SCAN or might become so, and the hybrid hasn't tested any other charge. The valence-band top is the perfect cell's highest level, moved by r²SCAN's step from its k-point to the true top, and the gap of 5.9 eV is HSE06's by our DFT code.", "As the Fermi level rises through the gap, the defect's charge goes from +1 to −1. (+1/−1) lies 5.81 eV above the valence-band top and 0.11 eV below the conduction-band bottom. It takes more than one electron at once, but there the charge 0 lies 0.03 eV higher, so near that a negative U isn't shown.", "Counting from the valence-band top, the study from r²SCAN's energies, in the same gap, has (+1/−1) at 5.69 eV.", "At a charge of +1, it has 7 O at 2.28 to 2.40 Å and 4 H at 2.49 to 2.72 Å, where Sr had 4 H at 2.50 to 2.86 Å and 7 O at 2.52 to 2.73 Å. At a charge of −1, it has 6 O at 2.16 to 2.33 Å and 4 H at 2.59 to 2.67 Å, where Sr had 4 H at 2.50 to 2.86 Å and 7 O at 2.52 to 2.73 Å (of which 1 O is now 3.16 Å away), and 5 H atoms have moved 0.7 to 0.8 Å off their sites.", "The level (+1/−1) lies so near the conduction-band bottom that the charge −1 may not be stable. HSE06 often makes so wide a gap too narrow, by a few tenths of an eV or, in the widest, by over 2 eV, so levels may lie further from one edge or both than is given, and one just inside the true gap may be missed.", "The remaining notes are on the crystal's structure and ground state.", "An estimate puts this formula's other structure higher. It rests on a stored DFT result in ABINIT's r²SCAN, shifted by a fit to the scale of our DFT code's r²SCAN. Only the shift depends on a structure that a learned potential relaxed."]}, "run_times": {"this_property": ["Our DFT code, r²SCAN single point (20 atoms, 40 k-points): 6 s on 4 vCPUs (Intel Xeon).", "Our DFT code, HSE06 single point with band energies (20 atoms, 30 k-points, bands at 2 k-points): 36 s on 16 vCPUs (AMD EPYC).", "Our DFT code, r²SCAN single point with band energies (20 atoms, 96 k-points, bands at 4 k-points): 15 s on 4 vCPUs (Intel Xeon).", "Our DFT code, r²SCAN DFPT Γ-point phonons, permittivity and Born charges with their ground state (20 atoms, 40 k-points, further k-points of its own for the field's response): 32 s on 16 vCPUs (AMD EPYC).", "pydefect, finite-size charge corrections, 13 runs: 2 to 3 s each on 4 vCPUs (AMD EPYC), summing to 31 s.", "Its runs, timed or not, include those on the perfect crystal, and the semilocal search for the defect's structures."]}}